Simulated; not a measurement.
{"formula": "K2Cd(TeO3)2", "space_group": "R-3m", "property": "electric field gradients and quadrupole couplings", "method": {"name": "r²SCAN", "program": "dft", "known_error": "In our tests on 74 crystals, 83 quadrupole couplings of various elements lay typically 10% from the measured ones, and within 25% four times in five, though small ones can be far off."}, "notes": ["The gradients are for atoms at rest. Vzz is the tensor's principal value of largest size. A coupling is the size of eQVzz/h, for the isotope's tabulated quadrupole moment Q (Stone, IAEA, INDC(NDS)-0833, 2021).", "Spin–orbit coupling is left out, which can move the gradients at and beside Te. In our tests it moved some heavy elements' by next to nothing, and Bi's in Bi₂Se₃ by over half.", "The remaining notes are on the crystal's structure and ground state.", "The gap in r²SCAN is typically 20 to 30% too narrow, by our tests."], "values": {"sites": {"K": {"Vzz_1e21_V_per_m2": -1.16, "asymmetry": 0.0, "Vzz_axis": "along c", "isotope": "39K", "quadrupole_coupling_size_MHz": 1.69, "highest_NQR_line_MHz": 0.843}, "Cd": {"Vzz_1e21_V_per_m2": -3.23, "asymmetry": 0.0}, "Te": {"Vzz_1e21_V_per_m2": -38.9, "asymmetry": 0.0}, "O": {"Vzz_1e21_V_per_m2": 9.9, "asymmetry": 0.16, "isotope": "17O", "quadrupole_coupling_size_MHz": 6.13, "highest_NQR_line_MHz": 1.83}}}, "structure": {"cell": {"a": 5.967, "c": 19.152}, "sites": [["K", "6c", 0, 0, 0.1871], ["Cd", "3a", 0, 0, 0], ["Te", "6c", 0, 0, 0.3702], ["O", "18h", 0.162, 0.838, 0.5871]], "relaxed_in": "r²SCAN", "starting_structure": "a calculated one, made by putting other elements into a structure from the Materials Project or the Crystallography Open Database and relaxing it with the learned potential PET-OMat"}, "ground_state": {"method": "r²SCAN", "program": "dft", "energy_above_hull_meV_per_atom": 18, "magnetic_order": "none"}, "run_times": {"this_property": ["r²SCAN single point with electric field gradients (11 atoms, 200 k-points): 10 s on 4 vCPUs (Intel Xeon)."]}}